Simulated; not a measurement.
{"film": "amorphous In–Ga–Zn oxide (In:Ga:Zn = 1:3:6)", "defect": "one H in an oxygen vacancy", "method": "Plane-wave PAW DFT in VASP 6.6.1, with the potentials In_d, Ga_d_GW, Zn, O and H, at 450 eV, in a periodic amorphous cell of about 72 metal atoms, made self-consistent at the one k-point (¼, ¼, ¼). Each run begins with a rough one in PBEsol, which in a charged cell gives a BRMIX warning, as it starts from neutral atoms. Every run is a single point at a structure that r²SCAN relaxed in our DFT code, in a cell that a learned potential had quenched. A defect's structure is a minimum from a search about one site. It needn't be the lowest there, nor its charge the stable one. The cell has one defect for about 100 O, and a uniform background cancels any charge. Its O are matched to the perfect film's by the least movement, which also names any vacant site, and a distance from the defect is from the nearest of that site and its H. r²SCAN and LAK are meta-GGAs, and HSE06 is a screened hybrid. A shift is a core electron's binding energy, as XPS sees it, less its element's mean in the perfect cell. An initial-state shift has no hole, and is that of the depth of r²SCAN's 1s level, for the metals too. A shift with the hole comes from the cost in total energy of taking an electron from one atom's O 1s, In 3d, Ga 2p or Zn 2p shell and out of the cell, while the valence electrons relax, without spin, and the atoms and the other core electrons are held. That cost less the 1s level's depth is set against its mean over eight O, or two atoms of that metal, drawn at random from the perfect cell, and the difference is added to the initial-state shift. A defect's cell is aligned with the perfect one on the levels of the half of the atoms that lie furthest from the defect. The atoms described are any hydroxyl's O, the nearest metal to any H on metal and, where electrons are trapped, the nearby metal or pair of metals whose spheres gain most s electrons in r²SCAN. Beside an H, those must also match the metals that hold the electrons in our DFT code. If that leaves no O or no metal, the most changed one is added, which is that within 4 Å whose 1s level the defect moves most, up or down. In, Ga and Zn count as bonded to O within 2.65, 2.35 and 2.5 Å, and to H within 2.45, 2.2 and 2.25, and H to O within 1.3.", "film's_making": "The film is modelled by 8 cubic, periodic and stoichiometric cells of 154 atoms, with no surface and no hydrogen of their own. A learned potential cooled each from a melt, at 10 K/ps from 1,900 to 700 K, at no pressure. r²SCAN relaxed the cells to zero pressure, though a cube keeps a shear stress of about 1 GPa, and aged them: it put a vacancy (neutral, and +2) or a proton at each O, or a hydride beside each metal atom, relaxed, undid that and relaxed again, and kept any form that was over 0.04 eV lower with no O–O or metal–metal bond. A wider search can still find lower ones. A sputtered or ALD film isn't made so, and its structure may differ.", "known_errors": "An initial-state shift can have the wrong sign beside a defect: in our first 450 or so defects, r²SCAN's hole added 0.4 to 1.0 eV at a hydroxyl, and took 0.3 to 1.0 eV from a metal with trapped electrons, 0.2 ± 0.1 from a hydride's metal and 0.1 ± 0.2 from an O beside a vacancy. Beside a charged defect that was alone, with no free carriers, the shifts would be roughly 0.2 eV higher for each positive charge and lower for each negative one, which can be 100% of them, and that isn't added. The few drawn atoms leave the zero of the shifts with a hole unsure by about 0.04 eV, or 8% of a shift of 0.5 eV. In five defects' cells, a cutoff of 600 eV or four k-points moved r²SCAN's shifts by at most 0.01 eV, or 2% of their mean size. Between gases, such shifts were within about 5% of those of PySCF with all electrons, though each metal had only two or three gases. No larger cell was tried, and no second code has repeated a film.", "lab_check": "Against hydroxyls' measured O 1s shifts in eight crystalline hydroxides and oxyhydroxides, r²SCAN's were 14% (0.16 eV) off on average, mostly too small, which passes our bar of 25%. LAK's and HSE06's were 12% off. In amorphous InGaZnO₄, ZnGa₂O₄ and ZnAl₂O₄, seven separations of O 1s from a metal's line, less the same in that metal's own oxide, were 92% (0.23 eV) off in r²SCAN, which misses that bar, though the sources themselves scatter by 0.1 to 0.3 eV. The shifts of metal–metal bonds in GaSe and InSe had the right sign and were 33% too small, but are too few for a test. No shift at a vacancy or a hydride was checked.", "series": "XPS shifts: single H atoms in oxygen vacancies in amorphous In–Ga–Zn oxide (In:Ga:Zn = 1:3:6)", "cell": {"name": "cell 3, site 127", "atoms_with_no_defect": "In7 Ga21 Zn42 O84", "side_Å": 12.53, "film's_density_g/cm³": 5.44}, "charge": "−1", "hydrogen_is": "H on metal", "metals_about_the_vacant_site_in_the_perfect_film": "InZn2", "atoms_within_4_Å_of_the_defect_or_described_below,_by_their_numbers_in_this_cell,_xyz_in_Å": "the vacant site: -0.33 0.13 -0.18; H 153: 0.00 0.00 0.00; In 2: 1.35 -0.60 0.90; Zn 65: 0.11 1.52 -1.30; O 90: -1.81 0.89 -1.10; O 136: 1.61 -2.06 -0.90; Zn 48: -2.44 -0.85 -1.72; Zn 53: -2.89 1.00 0.62; O 151: 0.80 2.76 0.05; O 139: 0.40 1.23 2.58; Zn 61: 0.79 -1.21 -2.57; O 93: 1.66 0.60 -2.43; O 82: -2.31 -0.36 2.04; O 150: -0.12 -2.62 1.56; O 96: 3.08 0.43 0.18; Zn 28: -1.91 -2.15 1.31; Ga 20: -0.18 2.73 1.60; O 146: -1.01 -1.75 -2.74; O 72: -2.02 2.59 1.53; Zn 43: 0.50 -3.44 -0.17; O 128: -2.71 -2.46 -0.54; Zn 50: -1.00 0.20 3.47; O 87: -0.67 2.77 -2.64; O 81: 2.31 -1.30 2.55; Ga 18: 3.46 0.28 -1.59; In 1: -2.81 2.63 -1.97; Zn 38: -4.92 0.97 -0.82", "about_this_form": ["A wider search in r²SCAN has since found a lower form at this site and charge.", "In r²SCAN this form's highest filled level lies over the conduction edge or within 0.3 eV of it, so in a larger cell the band may take its electrons.", "Its H is bonded as at charge +1, and metals nearby trap the two further electrons. Except in Ga-rich films with no In, such forms nearly always lie over their site's form at +1 in HSE06, even with the Fermi level at the conduction edge."], "atoms": [{"line": "O 1s of atom 87", "is": "the most changed O within 4 Å", "neighbours_(and_how_many_O_each_metal_has)": "Zn at 1.88 Å (3 O), Zn at 1.97 Å (4 O), Zn at 1.99 Å (4 O), In at 2.25 Å (6 O)", "from_the_defect_Å": 3.62, "in_the_perfect_film": "Zn at 1.92 Å (3 O), Zn at 1.98 Å (4 O), Zn at 2.02 Å (4 O), In at 2.14 Å (5 O)", "moved_from_there_Å": 0.29, "initial-state_shift_in_r²SCAN_eV": -0.36, "of_which_the_change_from_the_perfect_film_eV": -0.55, "shift_with_the_hole_eV": {"r²SCAN": -0.45, "LAK": -0.49, "HSE06": -0.5}}, {"line": "In 3d of atom 2", "is": "the nearest metal to an H on metal", "neighbours": "O at 2.03, 2.14, 2.34 and 2.59 Å; H at 1.73 Å; nearest metal Zn at 3.16 Å", "from_the_defect_Å": 1.73, "in_the_perfect_film": "O at 2.05, 2.06, 2.18, 2.26 and 2.44 Å; nearest metal Zn at 3.09 Å", "moved_from_there_Å": 0.11, "initial-state_shift_in_r²SCAN_eV": 0.28, "of_which_the_change_from_the_perfect_film_eV": 0.16, "shift_with_the_hole_eV": {"r²SCAN": 0.04, "LAK": 0.05, "HSE06": 0.03}}, {"line": "Zn 2p of atom 38", "is": "a metal with a share of the trapped electrons", "neighbours": "O at 1.94, 2.02 and 2.49 Å; nearest metal Zn at 2.49 Å", "from_the_defect_Å": 4.71, "in_the_perfect_film": "O at 1.92, 1.95, 1.98 and 2.12 Å; nearest metal In at 2.86 Å", "moved_from_there_Å": 0.58, "s_electrons_gained_in_r²SCAN": 0.1, "initial-state_shift_in_r²SCAN_eV": 0.55, "of_which_the_change_from_the_perfect_film_eV": 0.4, "shift_with_the_hole_eV": {"r²SCAN": -0.33, "LAK": -0.36, "HSE06": -0.42}}, {"line": "Zn 2p of atom 53", "is": "a metal with a share of the trapped electrons", "neighbours": "O at 2.03, 2.03 and 2.05 Å; nearest metal Zn at 2.49 Å", "from_the_defect_Å": 2.82, "in_the_perfect_film": "O at 1.93, 1.95, 1.96 and 1.97 Å; nearest metal Ga at 2.92 Å", "moved_from_there_Å": 0.97, "s_electrons_gained_in_r²SCAN": 0.08, "initial-state_shift_in_r²SCAN_eV": 0.54, "of_which_the_change_from_the_perfect_film_eV": 0.6, "shift_with_the_hole_eV": {"r²SCAN": -0.23, "LAK": -0.27, "HSE06": -0.31}}], "other_atoms_within_4_Å": {"columns": "the atom (and its neighbours), its distance from the defect in Å, its initial-state shift in r²SCAN, and the change in that from the perfect film, in eV", "rows": ["Zn 65 (4 O and 1 H, was 4 O) 1.83 0.01 0.15", "O 90 (InZn3) 1.89 -0.21 -0.51", "O 136 (In2Zn2) 2.76 -0.17 -0.05", "Zn 48 (4 O) 2.79 -0.20 -0.20", "O 151 (GaZn2) 2.87 -0.38 -0.02", "O 139 (GaZn2) 2.89 0.05 -0.10", "Zn 61 (4 O) 2.95 -0.04 0.09", "O 93 (Ga2Zn2) 3.01 0.58 0.06", "O 82 (GaZn3) 3.02 0.50 0.00", "O 150 (InGaZn2) 3.05 -0.13 -0.11", "O 96 (InGaZn) 3.11 -0.18 -0.09", "Zn 28 (4 O) 3.15 0.14 -0.04", "Ga 20 (4 O) 3.15 -0.31 -0.04", "O 146 (GaZn2) 3.25 -0.31 -0.06", "O 72 (Ga2Zn) 3.44 -0.02 -0.19", "Zn 43 (4 O) 3.48 0.05 -0.08", "O 128 (GaZn3) 3.54 0.42 0.04", "Zn 50 (4 O) 3.61 -0.11 0.01", "O 81 (In2Zn2) 3.68 -0.09 -0.01", "Ga 18 (4 O) 3.82 0.14 0.00", "In 1 (6 O, was 5 O) 3.95 -0.15 0.15"]}, "initial-state_shifts_in_r²SCAN_of_the_cell's_83_O": {"mean_change_from_the_perfect_film_of_the_13_within_4_Å_eV": -0.12, "greatest_eV": {"here": 1.1, "at_the_same_sites_in_the_perfect_film": 1.12}, "number_over_+0.8_eV": {"here": 1, "at_the_same_sites_in_the_perfect_film": 1}}, "rough_addition_to_the_shifts_beside_the_defect_if_it_were_alone,_with_no_background_or_free_carriers,_as_a_point_charge_in_the_film's_calculated_static_permittivity_eV": -0.23, "mean_seconds_for_one_hole_on_16_vCPUs,_with_the_last_two_starting_from_r²SCAN's_orbitals": {"the start in PBEsol": 237, "r²SCAN": 316, "LAK": 454, "HSE06": 2484}, "run_times": ["r²SCAN ground state, with core levels and field gradients, in VASP, 2 runs (154 atoms): 355 to 446 s each on 16 vCPUs (AMD EPYC, Intel Xeon).", "single points with a core hole in r²SCAN, then LAK, then HSE06, in VASP, 4 runs (154 atoms): 2,709 to 4,093 s each on 16 vCPUs (AMD EPYC, Intel Xeon).", "LAK ground state, with core levels and field gradients, in VASP (154 atoms): 536 s on 16 vCPUs (AMD EPYC).", "HSE06 ground state, with core levels and field gradients, in VASP (154 atoms): 1,847 s on 16 vCPUs (AMD EPYC)."]}